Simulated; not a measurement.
{"formula": "NiTiO3", "space_group": "R-3", "property": "electric field gradients and quadrupole couplings", "method": {"name": "r²SCAN+U (U = 2.4 eV on Ni and 1.4 eV on Ti)", "program": "our DFT code", "known_error": "In our tests on 74 crystals, none a known magnet or with a U, 83 quadrupole couplings lay typically 10% from the measured ones, but small ones can be far off, and in four salts with nearly degenerate d orbitals Fe's Mössbauer splittings were mostly 1.6 to 3 times too large."}, "notes": ["The gradients are for atoms at rest. Vzz is the tensor's principal value of largest size. A coupling is the size of eQVzz/h, for the isotope's tabulated quadrupole moment Q (Stone, IAEA, INDC(NDS)-0833, 2021).", "The gradient at Ni is less sure than the known error says. In our repeats of gradients over 0.3 × 10²¹ V/m² that passed our other checks, our DFT code's and VASP's sizes differed by over a quarter at 17 of 48 sites of Ni and 12 of 44 of Ir, against 4% of all others.", "The gradients are those of the magnetic state, whose order, uneven filling of the orbitals or slight distortion can give a site a gradient or an asymmetry that the structure's symmetry forbids. Where it makes a site's atoms differ, the largest is given. An NQR line leaves out the hyperfine field of that order, which would split it.", "The remaining notes are on the crystal's structure and ground state.", "In our tests on oxides of divalent Mn or Ni, the gap in r²SCAN with a U was mostly too narrow, by up to 1.8 eV.", "r²SCAN+U can choose the wrong magnetic order, or give one to a crystal that really has none."], "structure": {"cell": {"a": 5.042, "c": 13.797}, "sites": [["Ni", "6c", 0, 0, 0.1496], ["Ti", "6c", 0, 0, 0.356], ["O", "18f", 0.0157, 0.7015, 0.2533]], "relaxed_in": "r²SCAN+U (U = 2.4 eV on Ni and 1.4 eV on Ti)", "starting_structure": "a measured one from the Crystallography Open Database"}, "values": {"sites": {"Ni": {"Vzz_1e21_V_per_m2": 0.082, "asymmetry": 0.0, "isotope": "61Ni", "quadrupole_coupling_size_MHz": 0.32, "highest_NQR_line_MHz": 0.16}, "Ti": {"Vzz_1e21_V_per_m2": 3.08, "asymmetry": 0.0, "Vzz_axis": "along c", "isotope": "49Ti", "quadrupole_coupling_size_MHz": 18.4, "highest_NQR_line_MHz": 3.95}, "O": {"Vzz_1e21_V_per_m2": -3.14, "asymmetry": 0.64, "isotope": "17O", "quadrupole_coupling_size_MHz": 1.94, "highest_NQR_line_MHz": 0.546}}}, "ground_state": {"method": "r²SCAN+U", "program": "our DFT code", "energy_above_hull_meV_per_atom": 0, "magnetic_order": "antiferromagnetic"}, "run_times": {"this_property": ["Our DFT code, r²SCAN+U single point with electric field gradients (20 atoms, 256 k-points, spin-polarised): 10 s on 16 vCPUs (AMD EPYC)."]}}